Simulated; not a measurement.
{"film": "Ir", "face": "Ir(111)", "precursor": "IrF6", "co_reactants": ["CH3CH(CH3)OH"], "about": "A calculated cycle of thermal atomic layer deposition (ALD), in growth on one face of the film itself, so it says nothing of nucleation on another material. Its values are calculated, and use a measurement only where they say so. The precursor and the process may never have been tried, and volatility wasn't calculated. * marks an adsorbed species, (g) a gas and (s) a solid. Formulas show which atoms are joined, and no multiple bonds.", "caveat": "In rev-vdW-DF2's tests of this slab with Cl, CO and an adatom, a finer k-mesh than the energies' moved an energy of adsorption by up to 0.02 eV (1.0%), a wider cell (where the site was the same) by 0.05 eV (2.3%), and more held layers by 0.06 eV (2.9%), where the percentages are of those energies' mean size.", "series": ["Thermal ALD on Ir(111) with CH3CH(CH3)OH, in which the metal's precursor changes", "Thermal ALD on Ir(111) from IrF6, in which the co-reactant changes", "Thermal ALD from IrF6 and CH3CH(CH3)OH, in which the film or its face changes"], "conditions": "IrF6 at 10 Pa for 2 s, then CH3CH(CH3)OH at 100 Pa for 10 s, each followed by 5 s in vacuum.", "method": {"slab": "The slab was cut from the crystal at rev-vdW-DF2's lattice (a = 3.859 Å), and is 11.1 Å thick, with its lowest 67% of atoms held.", "dft": "Plane-wave PAW DFT in our DFT code. Each adsorbed fragment and each step was calculated alone on a slab about 11 to 14 Å wide. Learned potentials proposed poses and paths, and rev-vdW-DF2 gave the structures and the adsorbates' harmonic vibrations. r²SCAN+rVV10, optB88-vdW and RPBE are single points on those. optB88-vdW is close kin to rev-vdW-DF2, so their agreement shows little. RPBE has no dispersion, and can leave a molecule unbound on those structures, which acts as a false barrier to its landing, so its kinetics means little for bulky precursors.", "network": "The steps were listed by rule: the loss of each ligand, the scissions of small fragments, chosen transfers of H and of ligands, and the ways to volatile products. A step outside that list may be faster. A metal complex or silane that any of our cycles doses is taken only in the pose in which it lands, even where a step makes it on the face. Some have a form that is lower by 0.2 to about 2 eV, so such a step can be far too slow. A larger ligand breaks down only by the one or two routes that a rough search with the learned potential PET-MAD found easiest, and takes H in one order. That choice matters: for one Ru precursor, adding other cycles' carbon fragments cut the growth 7 to 600 times, and the precursor's own deposition thousands of times.", "rates": "Harmonic transition-state theory, on the adsorbates' own modes less a saddle's lowest, with those under 50 cm⁻¹ raised to that, and ideal gases with their full entropy. There's no tunnelling, and equivalent paths count once. Diffusion and a molecule's landing in its adsorbed state are assumed to have no barrier. An atom joins or leaves a solid, with no barrier, as a bare adatom. On a flat face a lone one usually lies well above the solid, so the last ligand may leave more easily at a real step or island. A metal atom can also do so with one of the face's O, as at a kink, and in a further run with one halogen. Either can give etching, which may or may not be real. Where DFT's layers of a compound film's own elements, or of Al or Zn, gather into islands, atoms also pass straight between those and the solids, which can speed etching as well as growth, though a step's values are a lone adatom's. Other atoms first have to leave theirs.", "simulation": "Our own mean-field rate equations, with 15 sites a nm² and nothing fitted to measurements, ran from the clean face for up to 100 cycles. Residues can go on building up for thousands, so even a growth that isn't marked as still changing may later fall, or stop. By-products never return, one with a metal, Si or B but no C or H leaves no faster than its vapour pressure in that functional allows (where it isn't also a reactant, and the calculated solids and 100 Pa of O2 can make it up; RPBE's is often many powers of ten above the others', and can give false etching), and the face keeps its structure. In a cycle, residues stay on top and block the face, and a solid that their chemical potentials favour is only noted. The precursor was also run by itself, on the steps that all its cycles on this face share, and once more with its metal's carbides, nitrides, oxides and phosphides free to grow and one atomic layer of the film within reach. Any carbon of its own can also become graphite, with no barrier, in a third such run, and in no other. In those three its own O, and its N except on a nitride, are crowded as its other fragments are. No other solid has a surface of its own, so the model can miss the growth of an oxide that ends a real window. The cycles ended sooner only where they repeated exactly, or were very slow to integrate. Any others are marked as still changing if their deposit varied by over 5% plus 0.005 atoms a nm² in the last 30, unless they swing. A swing's mean can depend on the time steps. Bare foreign adatoms that are under 1e-20 a site name no solid, unless the face also holds islands of them, or bare carbon chains.", "crowding": "A fragment's binding weakens as in DFT's layers of it, or of one with the same two or more atoms other than H, and steeply beyond the densest, which a small cell can make too sharp for a large ligand. Any other, and NH3, is raised by the layer's spreading pressure times its van der Waals footprint, and if it's volatile by at most its binding. Any attraction in DFT's layers is left out, unless single atoms gather into islands. A gas with a calculated vapour pressure counts as volatile above 1e-4 Pa, a sharp switch that can itself start or stop the growth. Only this cycle's own layers lend their curves, so another cycle on this face may crowd the same fragment differently. A molecule that may lie on top of the layer takes almost no room, so one that evaporates slowly can pile up past a layer. A metal complex's saddle is raised as its reactants are, and any other by the mean of its two sides. There are no hydrogen bonds between unlike species, so NH3 and H2O are hindered too much. In 5678 of our rev-vdW-DF2 calculations of a fragment or a saddle in a layer of another, made after this rule was chosen, the mean rise was 0.52 eV, and 0.80 eV by this rule, whose mean error was 0.50 eV (77% of the rises' mean size). 40% of those layers were of O, CO, Cl or F, and 75% on pure metals. A full layer can jam, since a step's products need their whole size in it, which can give a false lack of growth. Growth can be very sensitive to those sizes: making one residue 7% smaller cut one cycle's a hundredfold, and giving fragments that differ only in H their own sizes, in place of one, moved some onsets by over 200 K, in several functionals alike. The model also assumes that H crowds only H, that bare metal atoms crowd only each other, that a co-reactant's own O, N, halogen, Si, B, Al or Zn species crowd only each other (but for O beside a halide or oxide precursor), and that all the rest crowd each other. In DFT's layers those groups do crowd each other. The assumption stands in for a real layer's defects and for reactions on top of it, so the groups' amounts can add up to more than a real face holds. One further run has a single group. Where a layer was calculated in two cells, and its lone fragment binds more strongly in the wider one than in the narrower, that gain is left out, as is any smaller repulsion."}, "checks_against_measurements": ["This model missed our pass mark against published processes (70% of each outcome right, and temperatures within 50 K, better than guessing their median and 75% in order). So did an earlier version, whose cases guided its changes. It ran at its own doses, on flat faces, and is fitted to no case, but wasn't built blind to any. Growth counted, self-limited or not, at any temperature that the paper tried, unless one foreign solid stayed favoured. The figures are rev-vdW-DF2's. Its new cases are too few for a pass. Of 6 processes that grew the metal, it grew it in 3, but all of those are just old cases with one more dose. In 6 that grew an oxide or a nitride, it grew no metal, but nothing else either. For 7 precursors, its temperatures of decomposition were a mean 219 K from the published ones (42% of the absolute temperature; +162 K with its sign), or 120 K (23%; +40 K) if their carbon can become graphite, against 85 K for guessing their median. Many of the published ones are only upper bounds, and one is disputed. On the old cases, which are no test of the changes, it grew the metal in 19 of the 24 that did (RPBE in 4, and rev-vdW-DF2 in 2 if every adsorbate crowds every other), and wrongly in 3 of the 11 that didn't. It was off by 78 K (16%; +58 K) in 18 lowest reported temperatures of growth, against 47 K for guessing, and by 267 K (50%; +255 K) in 8 of decomposition, or 126 K (24%; +37 K) with graphite, against 86 K. Temperatures outside 50 to 650 °C count as those ends, and without graphite 9 of the 15 precursors didn't decompose below 650 °C. Most of the processes that grew the metal burn the ligands of Ru, Rh or Ir, and none confirms the model's growth from a chloride, or of a silicide or an aluminide.", "Against the tabulated enthalpies of 26 whole reactions of 12 precursors (halides, carbonyls and RuO₄), for each molecule of precursor, the mean absolute error was 1.57 eV (47% of the mean size) in rev-vdW-DF2, 1.59 (47%) in r²SCAN+rVV10, 1.94 (57%) in optB88-vdW and 1.76 (52%) in RPBE. Every one was too far uphill in every method, so the methods' spread doesn't show this error. VASP repeated three of them in all but RPBE, and was a further 0.05 to 0.36 eV uphill (2% to 13% of the error). In rev-vdW-DF2, 93 differences between them of over 0.3 eV (5.1 on average) were 15% off, and 95% had the right sign. So rev-vdW-DF2 missed our pass mark (0.5 eV and 15%). For 3 that burn two precursors' ligands, the mean absolute error was 5.53 eV (8.9% of the mean size) in rev-vdW-DF2, 4.46 (7.1%) in r²SCAN+rVV10, 5.67 (9.1%) in optB88-vdW and 4.88 (7.8%) in RPBE. So rev-vdW-DF2 missed our pass mark (the same).", "Against 15 barriers of small molecules on Ru, Rh, Ir and NiAl, derived from measurements (three are those of functionals that match molecular beams, one of them RPBE), the mean absolute error was 0.41 eV (46% of the mean size) in rev-vdW-DF2, 0.50 (55%) in r²SCAN+rVV10, 0.35 (39%) in optB88-vdW and 0.16 (18%) in RPBE. On average rev-vdW-DF2 put the 7 from the gas 0.56 eV (77%) too low, the 5 splittings on the surface 0.29 eV (31%) too low and the 3 recombinations 0.28 eV (22%) too high. In rev-vdW-DF2, 29 differences between them of over 0.2 eV (0.87 on average) were 58% off, and 86% had the right sign. So rev-vdW-DF2 missed our pass mark (0.2 eV and 25%, with differences under 50% off and 85% right in sign). RPBE met it. Trends between faces are barely tested. No measured case had a halogen, a precursor or a large ligand, or was on Mo or a silicide.", "Against 9 binding energies of H, O and small molecules on Ru, Rh and Ir, derived from measurements, the mean absolute error was 0.33 eV (29% of the mean size) in rev-vdW-DF2, 0.49 (43%) in r²SCAN+rVV10, 0.33 (29%) in optB88-vdW and 0.29 (25%) in RPBE. In rev-vdW-DF2, all of them were too strong. RPBE's error is mostly that of NH₃ and two alkanes, which it binds too weakly or not at all. In rev-vdW-DF2, 7 differences between them of over 0.2 eV (0.61 on average) were 25% off, and 100% had the right sign. So rev-vdW-DF2 missed our pass mark (0.2 eV and 25%, with differences under 50% off and 85% right in sign). Trends between faces are barely tested. No measured case had a halogen, a precursor or a large ligand, or was on Mo or a compound."], "this_network": {"fragments": 58, "steps": {"with a saddle": 83, "with an estimated top": 2, "dropped, since a fragment of theirs falls apart by itself": 1}, "layers": 11}, "how_steps_are_given": "Each functional's list is the reaction energy and the barrier (electronic, in eV), and log10 of the rate constant per second at 200, 300 and 400 °C. All are for the bare face, and count from reactants that lie apart, so crowding changes them. A rate is the constant times each reactant's coverage, and a landing's is for one site at its dose's pressure. The bonds and the prefactor are rev-vdW-DF2's, and the prefactor goes with the electronic barrier at 300 °C. The lists of fastest steps rank only scissions, chosen transfers and desorption, and not additions or most other reverse steps, which may be faster.", "cycle": {"simulation": "rev-vdW-DF2's at 400 °C", "outcome": "no growth of Ir, with solid IrF3 favoured", "route": "A closed route for one unit of film, which doesn't run at any useful rate. It's pieced together from the commonest steps in any of that simulation's cycles, with a preference for taking up a co-reactant and for ordinary by-products.", "net": {"reaction": "IrF6(g) + 3 CH3CH(CH3)OH(g) → Ir(s) + 3 CH3C(CH2)OH(g) + 6 HF(g)", "electronic energy, and free energy at 200, 300 and 400 °C with each gas at 1 bar, in eV": {"rev-vdW-DF2": [-2.35, -6.15, -6.88, -7.61], "r²SCAN+rVV10": [-1.85, -5.65, -6.38, -7.11], "optB88-vdW": [-2.02, -5.82, -6.54, -7.27], "RPBE": [-2.58, -6.38, -7.1, -7.83]}, "agreement": "The functionals agree on the sign at 300 °C, where they differ by up to 0.72 eV, or 11% of its mean size.", "by_other_methods": {"about": "Enthalpy at 298 K, partly from measurement. The gases and the solid's free atoms are in each method, in Gaussians, with rev-vdW-DF2's vibrations. The atoms condense by their elements' measured enthalpies of sublimation (CRC Handbook, 2000), and a compound forms from its elements in rev-vdW-DF2. It has no spin–orbit coupling, whose lowering of a heavy atom would put deposition further downhill. No rate or simulation uses it. Against the tabulated enthalpies of 12 reductions of gaseous halides and oxides by H₂, the mean absolute error was 0.46 eV (20% of the mean size) in ωB97M-V, 0.55 (23%) in ωB97M(2) and 0.35 (15%) in CCSD(T). So ωB97M-V missed our pass mark (0.5 eV and 15%). On the 26 reactions by which the slabs' methods were checked, the mean absolute error was 0.72 eV (21% of the mean size) in ωB97M-V, 0.85 (25%) in ωB97M(2) and 0.32 (9.4%) in CCSD(T). On the 3 that burn ligands, the mean absolute error was 1.68 eV (2.7% of the mean size) in ωB97M-V, 1.68 (2.7%) in ωB97M(2) and 0.32 (2.1%) in CCSD(T) (on the 1 that gave a value). No scored case had Rh or Ir.", "enthalpy_at_25_°C_eV": {"CCSD(T)": -4.56, "ωB97M-V": -4.14, "ωB97M(2)": -3.63}}}, "doses": [{"dose": "IrF6", "sum": "IrF6(g) → Ir(s) + 6 F*", "steps": [{"step": "IrF6(g) → IrF6*", "rev-vdW-DF2": [-2.34, 0.0, 3.7, 3.6, 3.6], "r²SCAN+rVV10": [-2.91, 0.0, 3.7, 3.6, 3.6], "optB88-vdW": [-2.52, 0.0, 3.7, 3.6, 3.6], "RPBE": [-1.21, 0.0, 3.7, 3.6, 3.6]}, {"step": "IrF6* → IrF5* + F*", "rev-vdW-DF2": [-0.72, 0.17, 10.6, 10.9, 11.2], "r²SCAN+rVV10": [-0.82, 0.16, 10.8, 11.1, 11.3], "optB88-vdW": [-0.66, 0.18, 10.5, 10.8, 11.1], "RPBE": [-0.29, 0.47, 7.4, 8.3, 8.9], "bonds_at_the_saddle": "Ir–F 2.58 Å", "log10_prefactor": 12.4}, {"step": "IrF5* → IrF4* + F*", "note": "In DFT further bonds parted beyond its top.", "rev-vdW-DF2": [-0.33, 0.43, 8.4, 9.2, 9.8], "r²SCAN+rVV10": [-0.21, 0.5, 7.7, 8.6, 9.3], "optB88-vdW": [-0.36, 0.43, 8.4, 9.2, 9.8], "RPBE": [-0.42, 0.43, 8.4, 9.2, 9.8], "bonds_at_the_saddle": "Ir–F 2.54 Å", "log10_prefactor": 13.0}, {"step": "IrF4* → IrF3* + F*", "rev-vdW-DF2": [-0.56, 0.3, 9.2, 9.8, 10.1], "r²SCAN+rVV10": [-0.58, 0.27, 9.5, 10.0, 10.4], "optB88-vdW": [-0.51, 0.33, 8.9, 9.5, 9.9], "RPBE": [-0.63, 0.32, 8.9, 9.5, 9.9], "bonds_at_the_saddle": "Ir–F 2.14 Å", "log10_prefactor": 12.4}, {"step": "IrF3* → IrF2* + F*", "rev-vdW-DF2": [0.24, 0.56, 7.6, 8.6, 9.3], "r²SCAN+rVV10": [0.44, 0.71, 5.9, 7.2, 8.2], "optB88-vdW": [0.26, 0.57, 7.5, 8.5, 9.3], "RPBE": [0.02, 0.43, 9.0, 9.8, 10.3], "bonds_at_the_saddle": "Ir–F 2.69 Å", "log10_prefactor": 13.5}, {"step": "IrF2* → IrF* + F*", "rev-vdW-DF2": [-0.33, 0.14, 10.7, 10.9, 11.1], "r²SCAN+rVV10": [-0.38, 0.14, 10.7, 11.0, 11.2], "optB88-vdW": [-0.32, 0.13, 10.8, 11.0, 11.2], "RPBE": [-0.25, 0.22, 9.9, 10.3, 10.6], "bonds_at_the_saddle": "Ir–F 2.04 Å", "log10_prefactor": 12.2}, {"step": "IrF* → Ir* + F*", "rev-vdW-DF2": [1.38, 1.38, -1.9, 0.6, 2.4], "r²SCAN+rVV10": [1.44, 1.44, -2.5, 0.1, 2.0], "optB88-vdW": [1.34, 1.34, -1.3, 1.3, 2.9], "RPBE": [1.51, 1.51, -3.3, -0.6, 1.4], "bonds_at_the_saddle": "Ir–F 2.14 Å", "log10_prefactor": 12.8}, {"step": "Ir* → Ir(s)", "reaction_energy_eV": {"rev-vdW-DF2": -1.83, "r²SCAN+rVV10": -1.93, "optB88-vdW": -1.73, "RPBE": -1.72}}]}, {"dose": "CH3CH(CH3)OH", "sum": "3 CH3CH(CH3)OH(g) + 6 F* → 3 CH3C(CH2)OH(g) + 6 HF(g)", "steps": [{"step": "CH3CH(CH3)OH(g) → CH3CH(CH3)OH*", "times": "3", "rev-vdW-DF2": [-0.86, 0.0, 5.0, 5.0, 4.9], "r²SCAN+rVV10": [-1.09, 0.0, 5.0, 5.0, 4.9], "optB88-vdW": [-0.91, 0.0, 5.0, 5.0, 4.9], "RPBE": [0.03, 0.03, 0.3, 0.6, 0.8]}, {"step": "CH3CH(CH3)OH* → CH3CH(CH2)OH* + H*", "times": "3", "rev-vdW-DF2": [-0.21, 0.66, 6.1, 7.2, 7.9], "r²SCAN+rVV10": [-0.34, 0.59, 7.0, 7.9, 8.5], "optB88-vdW": [-0.14, 0.78, 4.9, 6.1, 7.0], "RPBE": [0.07, 0.91, 3.5, 5.0, 6.0], "bonds_at_the_saddle": "C–H 1.45 Å", "log10_prefactor": 13.0}, {"step": "CH3CH(CH2)OH* → CH3C(CH2)OH* + H*", "times": "3", "rev-vdW-DF2": [-0.29, 0.45, 10.3, 10.9, 11.3], "r²SCAN+rVV10": [-0.36, 0.51, 9.6, 10.3, 10.8], "optB88-vdW": [-0.22, 0.49, 9.9, 10.5, 11.0], "RPBE": [-0.02, 0.44, 10.4, 10.9, 11.3], "bonds_at_the_saddle": "C–H 1.60 Å", "log10_prefactor": 14.8}, {"step": "CH3C(CH2)OH* → CH3C(CH2)OH(g)", "times": "3", "rev-vdW-DF2": [1.58, 1.58, 2.4, 5.2, 7.2], "r²SCAN+rVV10": [1.89, 1.89, -1.0, 2.4, 4.8], "optB88-vdW": [1.53, 1.53, 2.9, 5.6, 7.5], "RPBE": [0.3, 0.3, 13.0, 13.1, 13.1], "log10_prefactor": 19.1}, {"step": "F* + H* → HF*", "times": "6", "rev-vdW-DF2": [0.08, 0.58, 7.2, 8.2, 8.9], "r²SCAN+rVV10": [0.24, 0.68, 6.2, 7.3, 8.1], "optB88-vdW": [0.11, 0.63, 6.7, 7.8, 8.5], "RPBE": [-0.15, 0.62, 6.9, 7.9, 8.6], "bonds_at_the_saddle": "F–H 1.31 Å", "log10_prefactor": 13.3}, {"step": "HF* → HF(g)", "times": "6", "rev-vdW-DF2": [0.17, 0.17, 11.9, 12.1, 12.2], "r²SCAN+rVV10": [0.22, 0.22, 11.3, 11.6, 11.7], "optB88-vdW": [0.19, 0.19, 11.7, 11.9, 12.0], "RPBE": [0.03, 0.03, 13.0, 13.1, 13.1], "log10_prefactor": 13.5}]}]}, "competing_reactions": {"fastest_steps_of_each_reactant_and_ligand": {"IrF6*": [{"step": "IrF6* → IrF5* + F*", "values": "as above"}, {"step": "IrF6* + H* → IrF5* + HF*", "note": "Its top is the highest of several saddles.", "rev-vdW-DF2": [-0.64, 0.9, 3.7, 5.2, 6.3], "r²SCAN+rVV10": [-0.58, 1.02, 2.3, 4.1, 5.4], "optB88-vdW": [-0.56, 0.95, 3.1, 4.7, 5.9], "RPBE": [-0.44, 1.21, 0.3, 2.5, 4.0], "bonds_at_the_saddle": "Ir–F 2.13 Å, F–H 1.30 Å", "log10_prefactor": 13.1}, {"step": "IrF6* → IrF6(g)", "rev-vdW-DF2": [2.34, 2.34, -8.3, -4.1, -1.2], "r²SCAN+rVV10": [2.91, 2.91, -14.4, -9.1, -5.5], "optB88-vdW": [2.52, 2.52, -10.2, -5.7, -2.6], "RPBE": [1.21, 1.21, 3.7, 5.8, 7.3], "log10_prefactor": 16.5}], "CH3CH(CH3)OH*": [{"step": "CH3CH(CH3)OH* → CH3CH(CH3)OH(g)", "rev-vdW-DF2": [0.86, 0.86, 8.1, 9.6, 10.6], "r²SCAN+rVV10": [1.09, 1.09, 5.7, 7.6, 8.9], "optB88-vdW": [0.91, 0.91, 7.6, 9.1, 10.2], "RPBE": [-0.03, 0.0, 13.0, 13.1, 13.1], "log10_prefactor": 17.2}, {"step": "CH3CH(CH3)OH* → CH3CH(CH3)O* + H*", "rev-vdW-DF2": [0.05, 0.71, 7.0, 8.0, 8.6], "r²SCAN+rVV10": [-0.05, 0.75, 6.6, 7.6, 8.3], "optB88-vdW": [0.05, 0.75, 6.6, 7.6, 8.3], "RPBE": [0.33, 0.9, 5.0, 6.3, 7.2], "bonds_at_the_saddle": "O–H 1.46 Å", "log10_prefactor": 14.2}, {"step": "CH3CH(CH3)OH* → CH3C(CH3)OH* + H*", "rev-vdW-DF2": [-0.17, 0.8, 6.6, 7.8, 8.7], "r²SCAN+rVV10": [-0.3, 0.85, 6.1, 7.4, 8.4], "optB88-vdW": [-0.1, 0.86, 5.9, 7.3, 8.3], "RPBE": [0.25, 0.94, 5.1, 6.6, 7.7], "bonds_at_the_saddle": "C–H 1.86 Å", "log10_prefactor": 14.9}]}, "the_precursor_alone": {"about": "One dose and purge of the precursor on the clean face at 400 °C, in rev-vdW-DF2's simulation.", "gases_given_off_less_taken_up_per_nm2": {"IrF6(g)": -7.8, "IrF4(g)": 7.7, "IrF5(g)": 0.0058}, "left_on_each_nm2": {"F*": 16}, "one_of_its_routes": "IrF6(g) → IrF4(g) + 2 F*", "steps": [{"step": "IrF6(g) → IrF6*", "values": "as above"}, {"step": "IrF6* → IrF5* + F*", "values": "as above"}, {"step": "IrF5* → IrF4* + F*", "values": "as above"}, {"step": "IrF4* → IrF4(g)", "rev-vdW-DF2": [2.69, 2.69, -10.9, -6.0, -2.7], "r²SCAN+rVV10": [2.98, 2.98, -13.9, -8.6, -4.8], "optB88-vdW": [2.75, 2.75, -11.5, -6.6, -3.1], "RPBE": [1.31, 1.31, 3.8, 6.1, 7.7], "log10_prefactor": 17.6}]}, "by_thermodynamics": {"about": "Each reactant's most favourable overall reaction by itself or with the film, whatever its rate, among the calculated solids and this network's gases, by rev-vdW-DF2's free energy at 300 °C.", "IrF6": "none", "CH3CH(CH3)OH": {"reaction": "CH3CH(CH3)OH(g) → 1/2 C(s) + 1/2 CO2(g) + 2 CH4(g)", "electronic energy, and free energy at 200, 300 and 400 °C with each gas at 1 bar, in eV": {"rev-vdW-DF2": [-0.65, -1.7, -1.89, -2.07], "r²SCAN+rVV10": [-0.63, -1.68, -1.87, -2.05], "optB88-vdW": [-0.7, -1.75, -1.94, -2.12], "RPBE": [-0.94, -1.99, -2.18, -2.36]}, "agreement": "The functionals agree on the sign at 300 °C, where they differ by up to 0.31 eV, or 16% of its mean size."}}, "decomposition_in_the_gas": {"method": "Single points in Gaussian bases in our DFT code, on PBE0-D3(BJ) structures, for the single steps that a search with the learned potential OrbMol-v2 found likeliest. Saddles have transition-state theory's rates, and bonds that break without one a ceiling, from rejoining at every collision. The rates are for 10 Pa of the vapour in 100 Pa of N2, and are forward ones alone, so less is lost where the products rejoin. Surfaces, chains and routes of several steps aren't counted, and can be far faster. Against 5 measured rates of silanes' and aluminium alkyls' eliminations at high pressure, the rates were off by a mean factor of 18.1 in ωB97M-V, 19.8 in PBE0-D3(BJ) and 86.0 in r²SCAN-D4. As free-energy barriers, in ωB97M-V, 8 differences between them of over 0.2 eV (0.68 on average) were 29% off, and 100% had the right sign. So ωB97M-V missed our pass mark (tenfold, with differences under 50% off and 85% right in sign). No transition metal's rate was checked, nor the slowing at low pressure. These rates aren't in the simulation.", "IrF6": {"fastest_at_400_°C": "IrF6 → IrF5 + F", "log10 of a ceiling on the calculated channels' forward rate per second at 200, 300 and 400 °C": {"ωB97M-V": [-12.5, -7.4, -4.0], "PBE0-D3(BJ)": [-14.9, -9.2, -5.4], "r²SCAN-D4": [-21.1, -14.2, -9.4], "ωB97M(2)": [-13.8, -8.3, -4.7], "CCSD(T)": [-13.4, -8.0, -4.5]}}, "CH3CH(CH3)OH": {"fastest_at_400_°C": "CH3CH(CH3)OH → CH3CHCH2 + H2O", "log10 of the calculated channels' forward rate per second at 200, 300 and 400 °C": {"ωB97M-V": [-16.1, -10.9, -7.3], "PBE0-D3(BJ)": [-15.7, -10.5, -6.9], "r²SCAN-D4": [-14.0, -9.2, -5.6], "ωB97M(2)": [-16.6, -11.3, -7.6], "CCSD(T)": [-16.9, -11.6, -7.8]}}}}, "simulated_growth": {"about": "Simulated every 25 °C. Growth is the metal's atoms a nm² in the last cycle, and counts from 0.15. It's unlimited, as in chemical vapour deposition, if it's over 30 or if a dose of the precursor by itself still deposits over a quarter as much after 200 to 1,900 s of it, on the shared steps, which lack any traps or routes that this cycle's add. That deposit may then still be changing, by tenfold or more. What one reactant deposits otherwise is named at about that share, and etching is a net loss of the metal. Such rates assume an endless supply of gas. Self-limited growth needn't be saturated, since the cycle may clear the residues that stop a reactant by itself. A window is where growth is self-limited, the metal's share of the deposit is within 9 at.% of the film's, the precursor doesn't go on depositing with its residues, and no foreign solid is named. One is named only if it's favoured at the end of every dose (in unlimited growth, of the precursor's), among the elements and the incomplete set of compounds, nearly all binary, that were calculated. The face also has to hold over one atom a nm² of each of its foreign elements, even if only in whole ligands, so a solid may be favoured within a window too. Of several, the one that gains most for each of its atoms is named, though another may be more stable. All four functionals put every checked deposition from a halide, a carbonyl or RuO4 too far uphill, by about half of its enthalpy's mean size, so a lack of growth, or etching, may be false even where they agree.", "doubt": "Up to 400 °C the film is etched as IrF4 in only some functionals (325 to 400 °C in RPBE), so that may be their error.", "rev-vdW-DF2": {"outcomes": {"50 to 250 °C": "no growth of Ir", "275 to 425 °C": "no growth of Ir, with solid IrF3 favoured", "450 to 500 °C": "no growth of Ir", "525 to 600 °C": "no growth of Ir, with solid C favoured", "625 to 650 °C": "etching, with solid C favoured"}, "°C": [100, 150, 200, 250, 300, 350, 400], "Ir in a cycle": [0, 0, 0, 0, 0, 0, 0], "Ir from the precursor alone": [0, 0, 0, 0, 0, 0, 0], "at_400_°C_where_the_cycles_give_no_growth": {"left_on_each_nm2": {"F*": 16}}}, "r²SCAN+rVV10": {"outcomes": {"50 to 425 °C": "no growth of Ir, with solid IrF3 favoured", "450 to 475 °C": "no growth of Ir", "500 to 600 °C": "no growth of Ir, with solid C favoured", "625 to 650 °C": "etching, with solid C favoured"}, "°C": [100, 150, 200, 250, 300, 350, 400], "Ir in a cycle": [0, 0, 0, 0, 0, 0, 0], "Ir from the precursor alone": [0, 0, 0, 0, 0, 0, 0], "at_400_°C_where_the_cycles_give_no_growth": {"left_on_each_nm2": {"F*": 16}}}, "optB88-vdW": {"outcomes": {"50 to 425 °C": "no growth of Ir, with solid IrF3 favoured", "450 to 475 °C": "no growth of Ir", "500 to 550 °C": "no growth of Ir, with solid C favoured", "575 to 650 °C": "etching, with solid C favoured"}, "°C": [100, 150, 200, 250, 300, 350, 400], "Ir in a cycle": [0, 0, 0, 0, 0, 0, 0], "Ir from the precursor alone": [0, 0, 0, 0, 0, 0, 0], "at_400_°C_where_the_cycles_give_no_growth": {"left_on_each_nm2": {"F*": 16}}}, "RPBE": {"outcomes": {"50 to 300 °C": "no growth of Ir", "325 to 650 °C": "etching"}, "°C": [100, 150, 200, 250, 300, 350, 400], "Ir in a cycle": [0, 0, 0, 0, 0, -3.3, -4.5], "Ir from the precursor alone": [0, 0, 0, 0, 0, -0.47, -4.4], "at_300_°C_where_the_cycles_give_no_growth": {"left_on_each_nm2": {"F*": 16}}}, "rev-vdW-DF2, if every adsorbate crowds every other": {"50 to 250 °C": "no growth of Ir", "275 to 425 °C": "no growth of Ir, with solid IrF3 favoured", "450 to 500 °C": "no growth of Ir", "525 to 600 °C": "no growth of Ir, with solid C favoured", "625 to 650 °C": "etching, with solid C favoured"}, "rev-vdW-DF2, if a metal atom can join or leave the film with one halogen, as at a kink": {"50 to 175 °C": "no growth of Ir", "200 to 250 °C": "etching", "275 to 650 °C": "etching, with solid C favoured"}}, "one_simulated_cycle": {"about": "Cycle 16 of rev-vdW-DF2's simulation at 400 °C, on each nm². Only the largest amounts are given.", "doses": [{"dose": "IrF6", "gases_given_off_less_taken_up": {}, "left_after_its_purge": {"F*": 16}}, {"dose": "CH3CH(CH3)OH", "gases_given_off_less_taken_up": {}, "left_after_its_purge": {"F*": 16}}]}, "simulated_window_up_to_400_°C": {"rev-vdW-DF2": "none", "r²SCAN+rVV10": "none", "optB88-vdW": "none", "RPBE": "none", "agreement": "No functional has one.", "rev-vdW-DF2, if every adsorbate crowds every other": "none", "rev-vdW-DF2, if a metal atom can join or leave the film with one halogen, as at a kink": "none"}}